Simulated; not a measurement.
{"formula": "CaSnAs", "space_group": "P4/nmm", "property": "relaxed structure and formation energy", "method": {"name": "r²SCAN+rVV10", "program": "dft", "known_error": "On compounds with a large volume per atom in our tests, it missed measured formation enthalpies by 0.06 eV per atom and volumes by 1.7% on average. Its competing phases and elements may have used any of our builds. Put on one zero, their energies agreed within 0.13 meV per atom in nine of ten, but about one magnetic run in fifty ended in another state."}, "notes": ["A learned potential took the relaxation's first steps, and DFT finished it. No distortion of lower symmetry was looked for, except any that an order of spins or orbitals brings, so the crystal may be unstable against one.", "The values with spin–orbit coupling rest on a further run, with no atom moved. All the others leave it out.", "The hull is built from a list of measured and predicted phases of these elements, in the same method. Most of those were relaxed by a learned potential and then loosely by DFT, which in a few left the potential's cell as it was.", "The states at the Fermi level are averaged over about 0.1 eV.", "Our list of phases has no other structure of this formula, so none was compared."], "values": {"formation_energy_eV_per_atom": -0.88, "energy_above_hull_meV_per_atom": 0, "cohesive_energy_eV_per_atom": 3.79, "band_gap_eV": 0.0, "states_at_fermi_level_per_eV_per_atom": 0.24, "unenhanced_sommerfeld_coefficient_mJ_per_K2_per_mol_of_atoms": 0.56, "density_g_per_cm3": 4.84, "volume_Å3_per_atom": 26.73, "magnetic_order": "none", "formation_energy_with_spin_orbit_eV_per_atom": -0.88, "band_gap_with_spin_orbit_eV": 0.0, "states_at_fermi_level_with_spin_orbit_per_eV_per_atom": 0.24, "dimensions_of_bonding": 3, "is_polar": false, "nearest_neighbours_Å": {"Sn–As": 2.55, "Ca–As": 2.96}, "neighbours": {"Ca": "5 As (1 at 2.96 and 4 at 2.99 Å) [CaAs₅ square pyramid]", "Sn": "1 As at 2.55 Å and 4 Sn at 3.10 Å", "As": "1 Sn at 2.55 Å and 5 Ca (1 at 2.96 and 4 at 2.99 Å) [AsSnCa₅ octahedron]"}, "shortest_distances_of_other_pairs_Å": {"Ca–Sn": 3.42}, "lowest_mixture_of_other_formulas": [{"formula": "Ca5Sn2As6", "space_group": "Pbam", "share_of_atoms": 0.433, "formation_energy_eV_per_atom": -1.055, "structure_is_from": "the Materials Project"}, {"formula": "Ca5As4", "space_group": "Cmce", "share_of_atoms": 0.3, "formation_energy_eV_per_atom": -1.366, "structure_is_by_analogy": true}, {"formula": "Sn", "share_of_atoms": 0.267}], "energy_above_that_mixture_meV_per_atom": -13}, "structure": {"origin_choice": 2, "cell": {"a": 4.235, "c": 8.944}, "sites": [["Ca", "2c", 0.25, 0.25, 0.1628], ["Sn", "2c", 0.25, 0.25, 0.5456], ["As", "2c", 0.25, 0.25, 0.8313]], "relaxed_in": "r²SCAN+rVV10", "before_relaxation": {"source": "a calculated one, made by putting other elements into a structure from the Materials Project or the Crystallography Open Database and relaxing it with the learned potential PET-OMat", "space_group": "P4/nmm", "origin_choice": 2, "cell": {"a": 4.298, "c": 9.093}, "sites": [["Ca", "2c", 0.25, 0.25, 0.1598], ["Sn", "2c", 0.25, 0.25, 0.5439], ["As", "2c", 0.25, 0.25, 0.8291]]}}, "notes_on_the_results": {"notes": ["Through its 5 As, Ca shares edges with 8 Ca, and corners with 4 Ca (Ca–As–Ca 178°). That count leaves out Sn.", "The formation energy is relative to fcc Ca, grey Sn and grey As.", "The relaxed crystal is itself among the listed phases, one from Alexandria.", "No moments survive from a start with parallel spins."]}, "run_times": {"relaxation_and_ground_state": ["r²SCAN+rVV10 single point, 4 runs (6 atoms): from 8 s (196 k-points, light settings) to 14 s (64 k-points, spin-polarised) on 4 vCPUs (AMD EPYC), summing to 44 s.", "r²SCAN+rVV10 relaxation (6 atoms, 216 k-points, 6 steps): 19 s on 4 vCPUs (AMD EPYC).", "r²SCAN+rVV10 single point with band energies (6 atoms, 294 k-points, bands at 144 k-points): 12 s on 16 vCPUs (AMD EPYC).", "r²SCAN+rVV10 single point with density of states (6 atoms, 128 k-points, 1,024-point k-mesh for the density of states): 16 s on 4 vCPUs (AMD EPYC).", "r²SCAN+rVV10+SOC single point with density of states (6 atoms, 128 k-points, 1,024-point k-mesh for the density of states): 21 s on 16 vCPUs (AMD EPYC).", "Together these used 14 vCPU-minutes."]}}